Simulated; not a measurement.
{"formula": "VBO4", "space_group": "I-4", "property": "spin–orbit splittings at the band edges", "method": {"name": "r²SCAN with spin–orbit coupling", "program": "dft", "known_error": "In our tests on 11 semiconductors with no atom heavier than tellurium, r²SCAN's split-off energies were typically 5% under the measured ones (in Carrier and Wei, arXiv:cond-mat/0403409), while its gaps are usually too narrow, and its spin splittings have had only one test against measurement (Sakano et al., arXiv:1205.3005)."}, "notes": ["The bands, and so the gap, were made self-consistent with spin–orbit coupling, with no atom moved.", "The remaining notes are on the crystal's structure and ground state.", "In our tests on thirteen oxides of pentavalent V, the gap in r²SCAN was from 13% narrower than the measured one to 30% wider, and more often wider."], "caution": "The crystal's structure or ground state is in some doubt; see the notes after the results.", "values": {"r²SCAN_gap_without_the_coupling_eV": 3.31, "r²SCAN_gap_with_the_coupling_eV": 3.3, "valence_top_at": "Γ", "conduction_bottom_at": "Γ", "valence_spin_splitting_meV": 0, "valence_spin_splitting_coefficient_α_eV_Å": "under 0.05", "conduction_spin_splitting_meV": 0, "conduction_spin_splitting_coefficient_α_eV_Å": "under 0.05"}, "structure": {"cell": {"a": 4.823, "c": 7.226}, "sites": [["V", "2a", 0, 0, 0], ["B", "2c", 0, 0.5, 0.25], ["O", "8g", 0.0997, 0.2727, 0.1342]], "relaxed_in": "r²SCAN", "starting_structure": "a calculated one from the Materials Project"}, "ground_state": {"method": "r²SCAN", "program": "dft", "energy_above_hull_meV_per_atom": 15, "magnetic_order": "none"}, "notes_on_the_results": {"notes": ["Without the coupling, neither edge is a threefold level that lies clear of the other bands, so no split-off energy is given.", "Spins at the valence edge: the band's two branches lie within 1 meV of each other. Near Γ they have no splitting that is linear in k, or one with a coefficient under 0.05 eV Å.", "Spins at the conduction edge: the band's two branches lie within 1 meV of each other. Near Γ they have no splitting that is linear in k, or one with a coefficient under 0.05 eV Å. The fit gives about 0.013, which is too small to be resolved here.", "The remaining notes are on the crystal's structure and ground state.", "Learned potentials relaxed some other structures of this formula and put them higher, and DFT didn't calculate them, so one may still be lower."]}, "run_times": {"this_property": ["r²SCAN+SOC single point with band energies (6 atoms, 5×5×5 k-mesh, with a search for the band edges over many further k-points): 10 s on 16 vCPUs (AMD EPYC)."]}}